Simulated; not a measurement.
{"formula": "C20H13F3N2O2", "space_group": "P-1", "property": "electric field gradients and quadrupole couplings", "method": {"name": "r²SCAN+rVV10", "program": "dft", "known_error": "In our tests on 74 crystals, 83 quadrupole couplings of various elements lay typically 10% from the measured ones, and within 25% four times in five, though small ones can be far off."}, "notes": ["The gradients are for atoms at rest. Vzz is the tensor's principal value of largest size. A coupling is the size of eQVzz/h, for the isotope's tabulated quadrupole moment Q (Stone, IAEA, INDC(NDS)-0833, 2021). A site's number counts its element's sites in the structure's order.", "Our tests had no ²H, and no ¹⁴N in a molecule. Where water or a CH₃, NH₃ or NH₄ group turns, a measured coupling is an average, and can be far smaller.", "The remaining notes are on the crystal's structure and ground state.", "In a crystal of molecules, the gap in r²SCAN+rVV10 was typically 35 to 45% narrower than by G₀W₀ in our tests."], "caution": "Some of these results are doubtful; see the notes after them.", "structure": {"cell": {"a": 7.656, "b": 8.412, "c": 13.913, "alpha": 74.71, "beta": 82.96, "gamma": 66.66}, "sites": [["C", "2i", -0.0111, 0.3894, 0.3864], ["C", "2i", 0.0059, 0.3922, 0.2854], ["C", "2i", 0.053, 0.9498, 0.3393], ["C", "2i", 0.0953, 0.8476, 0.2693], ["C", "2i", 0.1508, 0.3299, 0.4425], ["C", "2i", 0.1831, 0.9134, 0.4114], ["C", "2i", 0.1852, 0.3345, 0.2405], ["C", "2i", 0.2368, 0.6756, 0.9517], ["C", "2i", 0.2395, 0.953, 0.9801], ["C", "2i", 0.2709, 0.7068, 0.2714], ["C", "2i", 0.2791, 0.1069, 0.9523], ["C", "2i", 0.2994, 0.8311, 0.9203], ["C", "2i", 0.3279, 0.2773, 0.396], ["C", "2i", 0.3606, 0.7709, 0.4139], ["C", "2i", 0.3491, 0.2786, 0.2947], ["C", "2i", 0.3846, 0.1374, 0.8662], ["C", "2i", 0.4011, 0.6679, 0.3431], ["C", "2i", 0.4085, 0.8603, 0.8332], ["C", "2i", 0.4526, 1.0122, 0.8086], ["C", "2i", 0.4646, 0.7472, 0.7596], ["H", "2i", -0.0084, 0.8767, 0.214], ["H", "2i", 0.0832, 0.9405, 0.6617], ["H", "2i", 0.1197, 0.5658, 0.7576], ["H", "2i", 0.1503, 0.5701, 0.5773], ["H", "2i", 0.1415, 0.3185, 0.522], ["H", "2i", 0.1487, 0.9948, 0.4644], ["H", "2i", 0.1618, 0.9279, 0.049], ["H", "2i", 0.1987, 0.3376, 0.1616], ["H", "2i", 0.2292, 0.2011, 0.9993], ["H", "2i", 0.3061, 0.6267, 0.217], ["H", "2i", 0.4167, 0.2565, 0.8442], ["H", "2i", 0.4629, 0.9659, 0.2582], ["H", "2i", 0.5369, 0.5576, 0.3454], ["O", "2i", 0.3644, 0.6739, 0.7453], ["O", "2i", 0.3682, 0.9274, 0.5661], ["N", "2i", 0.4887, 0.2864, 0.5221], ["N", "2i", 0.5023, 0.7945, 0.5452], ["F", "2i", 0.0786, 0.7076, 0.9037], ["F", "2i", 0.1899, 0.6453, 0.0499], ["F", "2i", 0.3676, 0.5202, 0.9372]], "relaxed_in": "r²SCAN+rVV10", "starting_structure": "a measured one from the Crystallography Open Database"}, "values": {"sites": {"C1": {"Vzz_1e21_V_per_m2": 3.33, "asymmetry": 0.08}, "C2": {"Vzz_1e21_V_per_m2": 3.36, "asymmetry": 0.09}, "C3": {"Vzz_1e21_V_per_m2": 3.35, "asymmetry": 0.06}, "C4": {"Vzz_1e21_V_per_m2": 3.1, "asymmetry": 0.2}, "C5": {"Vzz_1e21_V_per_m2": 3.06, "asymmetry": 0.26}, "C6": {"Vzz_1e21_V_per_m2": 3.17, "asymmetry": 0.39}, "C7": {"Vzz_1e21_V_per_m2": 2.95, "asymmetry": 0.19}, "C8": {"Vzz_1e21_V_per_m2": -3.97, "asymmetry": 0.05}, "C9": {"Vzz_1e21_V_per_m2": 3.09, "asymmetry": 0.2}, "C10": {"Vzz_1e21_V_per_m2": 3.0, "asymmetry": 0.11}, "C11": {"Vzz_1e21_V_per_m2": 3.39, "asymmetry": 0.11}, "C12": {"Vzz_1e21_V_per_m2": -1.89, "asymmetry": 0.75}, "C13": {"Vzz_1e21_V_per_m2": -2.87, "asymmetry": 0.44}, "C14": {"Vzz_1e21_V_per_m2": -2.7, "asymmetry": 0.32}, "C15": {"Vzz_1e21_V_per_m2": 2.01, "asymmetry": 0.53}, "C16": {"Vzz_1e21_V_per_m2": 3.41, "asymmetry": 0.04}, "C17": {"Vzz_1e21_V_per_m2": 3.08, "asymmetry": 0.21}, "C18": {"Vzz_1e21_V_per_m2": 2.31, "asymmetry": 0.44}, "C19": {"Vzz_1e21_V_per_m2": 3.54, "asymmetry": 0.17}, "C20": {"Vzz_1e21_V_per_m2": 4.5, "asymmetry": 0.02}, "H1": {"Vzz_1e21_V_per_m2": 2.88, "asymmetry": 0.06, "isotope": "2H", "quadrupole_coupling_size_MHz": 0.199, "highest_NQR_line_MHz": 0.152}, "H2": {"Vzz_1e21_V_per_m2": 2.82, "asymmetry": 0.07, "isotope": "2H", "quadrupole_coupling_size_MHz": 0.195, "highest_NQR_line_MHz": 0.149}, "H3": {"Vzz_1e21_V_per_m2": 2.87, "asymmetry": 0.06, "isotope": "2H", "quadrupole_coupling_size_MHz": 0.198, "highest_NQR_line_MHz": 0.152}, "H4": {"Vzz_1e21_V_per_m2": 2.81, "asymmetry": 0.06, "isotope": "2H", "quadrupole_coupling_size_MHz": 0.194, "highest_NQR_line_MHz": 0.148}, "H5": {"Vzz_1e21_V_per_m2": 2.87, "asymmetry": 0.05, "isotope": "2H", "quadrupole_coupling_size_MHz": 0.198, "highest_NQR_line_MHz": 0.151}, "H6": {"Vzz_1e21_V_per_m2": 2.92, "asymmetry": 0.04, "isotope": "2H", "quadrupole_coupling_size_MHz": 0.202, "highest_NQR_line_MHz": 0.153}, "H7": {"Vzz_1e21_V_per_m2": 2.86, "asymmetry": 0.06, "isotope": "2H", "quadrupole_coupling_size_MHz": 0.198, "highest_NQR_line_MHz": 0.151}, "H8": {"Vzz_1e21_V_per_m2": 2.89, "asymmetry": 0.07, "isotope": "2H", "quadrupole_coupling_size_MHz": 0.2, "highest_NQR_line_MHz": 0.153}, "H9": {"Vzz_1e21_V_per_m2": 2.89, "asymmetry": 0.05, "isotope": "2H", "quadrupole_coupling_size_MHz": 0.2, "highest_NQR_line_MHz": 0.152}, "H10": {"Vzz_1e21_V_per_m2": 2.91, "asymmetry": 0.05, "isotope": "2H", "quadrupole_coupling_size_MHz": 0.201, "highest_NQR_line_MHz": 0.154}, "H11": {"Vzz_1e21_V_per_m2": 2.86, "asymmetry": 0.05, "isotope": "2H", "quadrupole_coupling_size_MHz": 0.198, "highest_NQR_line_MHz": 0.151}, "H12": {"Vzz_1e21_V_per_m2": 2.81, "asymmetry": 0.06, "isotope": "2H", "quadrupole_coupling_size_MHz": 0.194, "highest_NQR_line_MHz": 0.149}, "H13": {"Vzz_1e21_V_per_m2": 2.87, "asymmetry": 0.04, "isotope": "2H", "quadrupole_coupling_size_MHz": 0.199, "highest_NQR_line_MHz": 0.151}, "O1": {"Vzz_1e21_V_per_m2": -17.8, "asymmetry": 0.26, "isotope": "17O", "quadrupole_coupling_size_MHz": 11.0, "highest_NQR_line_MHz": 3.26}, "O2": {"Vzz_1e21_V_per_m2": 21.4, "asymmetry": 0.92, "isotope": "17O", "quadrupole_coupling_size_MHz": 13.3, "highest_NQR_line_MHz": 3.55}, "N1": {"Vzz_1e21_V_per_m2": -9.35, "asymmetry": 0.54, "Vzz_axis": "at 70° to its shortest bond (to N)", "isotope": "14N", "quadrupole_coupling_size_MHz": 4.62, "highest_NQR_line_MHz": 4.09}, "N2": {"Vzz_1e21_V_per_m2": 3.1, "asymmetry": 0.36, "Vzz_axis": "at 12° to its shortest bond (to O)", "isotope": "14N", "quadrupole_coupling_size_MHz": 1.53, "highest_NQR_line_MHz": 1.28}, "F1": {"Vzz_1e21_V_per_m2": 27.5, "asymmetry": 0.04}, "F2": {"Vzz_1e21_V_per_m2": 27.2, "asymmetry": 0.04}, "F3": {"Vzz_1e21_V_per_m2": 27.8, "asymmetry": 0.02}}}, "ground_state": {"method": "r²SCAN+rVV10", "program": "dft", "energy_above_hull_meV_per_atom": 363, "magnetic_order": "none"}, "notes_on_the_results": {"notes": ["By Löwdin's projections, N1's p orbital along the axis of Vzz holds 1.56 electrons, and the two across it 1.11 each on average; N2's p orbital along the axis of Vzz holds 1.00 electrons, and the two across it 1.21 each on average. These counts move charge from anions to cations, so they compare only between sites with like neighbours, and to about 0.03 electron. In our tests such counts followed large changes of a gradient, but not always those of about 10%.", "Where the asymmetry is near 1, Vzz's sign and axis say little.", "The remaining notes are on the crystal's structure and ground state.", "The crystal's relaxation moved far from the starting structure.", "Its volume ends 9% smaller and its cell's b ends 6% shorter than in the measured structure from which it began. The calculation leaves out thermal and zero-point expansion."]}, "run_times": {"this_property": ["r²SCAN+rVV10 single point with electric field gradients (80 atoms, 60 k-points): 49 s on 16 vCPUs (Intel Xeon).", "r²SCAN+rVV10 single point (80 atoms, 60 k-points): 86 s on 16 vCPUs (Intel Xeon).", "Together these used 36 vCPU-minutes."]}}